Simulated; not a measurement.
{"formula": "Ge5As2Te8", "space_group": "P-3m1", "property": "point defect", "of": {"defect": "As vacancy"}, "method": {"name": "r²SCAN+rVV10 supercell at one k-point, searched from several starting structures in PBEsol, corrected for its size, and set against HSE06's band edges", "program": "VASP 6.6.1, with our DFT code for the band edges and the permittivity, and pydefect 0.10.1 for the correction", "known_error": "This sort of defect wasn't checked systematically, but donors' levels deeper than 0.1 eV were 0.4 eV from measured ones on average, and anion vacancies' 0.6 eV; formation energies were 0.5 eV off for Schottky and Frenkel pairs, nearly all in halides, and a like calculation of neutral oxygen vacancies was 0.8 eV off; those tests had no host whose gap r²SCAN closes."}, "notes": ["The band edges are HSE06's, by our DFT code, 0.2 eV apart. Aligned by the mean electrostatic potential, HSE06's valence-band top lies 0.08 eV below r²SCAN+rVV10's, and its conduction-band bottom 0.10 eV above r²SCAN+rVV10's, whose gap is 0.06 eV with the supercell's settings. Spin–orbit coupling is left out, and may narrow that gap by up to a few tenths of an eV. Unless it is said below, a deep level stays put while those edges move, so its depth changes by that edge's shift.", "At a charge of −1 or above, the vacancy's holes can bond the anions around it in many ways. So further starting structures brought those anions together, or moved one towards the empty site. The most promising new structures, if any, were also relaxed in r²SCAN+rVV10, and count where it finds them clearly lower. A still lower one isn't ruled out."], "caution": "Some of these results are doubtful; see the notes after them.", "structure": {"cell": {"a": 4.149, "c": 27.005}, "sites": [["Ge", "1a", 0, 0, 0], ["Ge", "2d", "1/3", "2/3", 0.1286], ["Ge", "2d", "1/3", "2/3", 0.7424], ["As", "2c", 0, 0, 0.3884], ["Te", "2c", 0, 0, 0.1922], ["Te", "2d", "1/3", "2/3", 0.3201], ["Te", "2d", "1/3", "2/3", 0.5552], ["Te", "2d", "1/3", "2/3", 0.9359]], "relaxed_in": "r²SCAN+rVV10", "starting_structure": "a calculated one from the Materials Project"}, "values": {"stable_charges": null, "transition_levels": null, "formation_energy_with_fermi_level_at_valence_band_top_eV": null, "formation_energy_with_fermi_level_in_mid_gap_eV": null}, "ground_state": {"method": "r²SCAN+rVV10", "program": "our DFT code", "energy_above_hull_meV_per_atom": 37, "magnetic_order": "none"}, "notes_on_the_results": {"notes": ["Charges from +1 to −3 were calculated, in a supercell of 105 atoms whose images lie 11.0 Å apart. There, at one mean-value k-point, away from Γ, VASP relaxed 28 defect structures with PBEsol, and then, with r²SCAN+rVV10, the best at each charge that the defect held. A relaxation stops, often at its first step in the second functional, once it is predicted to gain under 4 meV more in the first or 8 meV in the second, and that gain is counted. One that runs out of steps may have up to 50 meV left. The size correction (after Kumagai and Oba) uses a static permittivity taken as over 200. In our DFT code's perturbation theory with r²SCAN a polar vibration is imaginary, at 95i cm⁻¹, perhaps only for want of k-points, and that vibration is taken as real and very soft. That functional gives this crystal next to no gap, so the permittivity is a rough one, from a coarse k-mesh that avoids the points of high symmetry.", "The defect's levels aren't settled, since the perfect crystal itself gains by the distortion that the defect sets off.", "What follows is what came out all the same, and none of it is settled. Started from the distortion around one of the defect's states, the perfect supercell falls by 0.53 eV in PBEsol, and each state's energy may hold a gain of that kind. As the Fermi level rises through the gap, the defect's charge goes from 0 to −1, then −2, then −3. (0/−1) is shallow: no deeper state of its hole was found, and a hydrogen-like model with a calculated band mass of 0.11 free-electron masses binds it by under 0.01 eV. (−1/−2) is shallow: no deeper state of its hole was found, and a hydrogen-like model with a calculated band mass of 0.11 free-electron masses binds it by under 0.01 eV. (−2/−3) is shallow: no deeper state of its hole was found, and a hydrogen-like model with a calculated band mass of 0.11 free-electron masses binds it by under 0.01 eV.", "At a charge of −3, its 6 nearest Te (at first 2.84 to 3.02 Å away) move by under 0.05 Å on average.", "Formation energy, not settled: −1.97 eV with the Fermi level in mid-gap (−1.62 eV at the valence-band top and −2.33 eV at the conduction-band bottom), under the conditions of growth that favour the defect most, with a chemical potential, counted from the element at 0 K, of −0.02 eV for As, in equilibrium with elemental Te, solid GeAs₂ from the Materials Project and solid GeTe from Alexandria. Where the energy is below zero, the defect would form until it had moved the Fermi level. These energies put the crystal 37 meV per atom above its competing phases of other formulas, so it is taken as level with them, which narrows the chemical potentials' range or fixes them.", "With so narrow a gap in r²SCAN the bands are far from parabolic, so the band mass is rough, and so is a shallow level's depth.", "The remaining notes are on the crystal's structure and ground state.", "Learned potentials relaxed some other structures of this formula and put them higher, and DFT didn't calculate them, so one may still be lower.", "The ground state's bands, in r²SCAN+rVV10, touch or overlap only slightly, and that functional can close a real gap."]}, "run_times": {"this_property": ["Our DFT code, r²SCAN single point, 2 runs (15 atoms): 10 s (36 k-points) and 19 s (144 k-points) on 4 vCPUs (AMD EPYC).", "Our DFT code, r²SCAN single point with band energies, 5 runs (15 atoms, 144 k-points): from 10 s (bands at 35 k-points) to 29 s (bands at 236 k-points) on 16 vCPUs (AMD EPYC), summing to 72 s.", "Our DFT code, r²SCAN single point with band energies, 2 runs (15 atoms): 14 s (98 k-points, bands at 4 k-points) and 22 s (144 k-points, bands at 12 k-points) on 4 vCPUs (AMD EPYC).", "Our DFT code, HSE06 single point with band energies, 4 runs (15 atoms, 49 k-points): from 2.3 min (bands at 4 k-points) to 3.5 min (bands at 7 k-points) on 16 vCPUs (AMD EPYC), summing to 11 min.", "Our DFT code, r²SCAN DFPT permittivity and Born charges with their ground state (15 atoms, 27 k-points): 4.5 min on 16 vCPUs (AMD EPYC).", "Our DFT code, r²SCAN DFPT Γ-point phonons with their ground state (15 atoms, 27 k-points): 12 min on 16 vCPUs (AMD EPYC).", "pydefect, finite-size charge corrections, 30 runs: 2 to 5 s each on 4 vCPUs, summing to 69 s.", "Its runs, timed or not, include those on the perfect crystal, and any on an element, but not those behind its hull of competing phases."]}}